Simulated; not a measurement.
{"step": "CH3CHCH* → CH3CCH* + H*", "face": "tetragonal MoSi₂(112)", "about": "Part of a network of reactions for the thermal atomic layer deposition of MoSi2 on itself. The slab was cut from the crystal at rev-vdW-DF2's lattice (a = 3.215, c = 7.867 Å), and is 8.3 Å thick, with its lowest 57% of atoms held and Si outermost. In rev-vdW-DF2 it had the lowest surface energy of 19 endings of 9 low-index faces that aren't polar, each in its smallest cell, at chemical potentials midway between those of the film's equilibria with its two neighbouring solids. In rev-vdW-DF2's tests of this slab with Cl, CO and an adatom, a finer k-mesh than the energies' moved an energy of adsorption by up to 0.02 eV (1.8%), a wider cell (where the site was the same) by 0.03 eV (2.3%), and more held layers by 0.09 eV (7.4%), where the percentages are of those energies' mean size. Its outer atoms shift off their symmetric places, in patterns that lie within 0.02 eV a cell of one another. The film is taken to be this form of the crystal, though it may grow in another, or be amorphous.", "method": "Plane-wave PAW DFT in our DFT code. rev-vdW-DF2 made the structures and vibrations, from starts that learned potentials proposed, and r²SCAN+rVV10, optB88-vdW and RPBE are single points on those structures. optB88-vdW is close kin to rev-vdW-DF2, so their agreement shows little, and RPBE has no dispersion, so it binds large fragments too weakly. A star marks what is adsorbed. Each fragment is alone in its cell on a clean face, where a film that grows is crowded and rough. Energies are electronic, with no zero-point energy unless they say so. The slab is Mo24Si60, with its lowest 48 atoms held, in a cell of 1.24 nm² by 25 Å, with a dipole correction. Its k-mesh is 2×2 shifted for structures and 3×3 for energies, which are extrapolated from a Gaussian smearing of 0.2 eV. Each energy had a search for lower electronic states. rev-vdW-DF2's also tested for a magnet, and the other methods have spin only where it found one. Wavenumbers are with the slab held still, so by the reduced mass the stretch of a bond to one of its atoms is too low, by up to about half where that atom is much the lighter. Reactants and products are each at their lowest found, and apart, from runs that aren't among those timed here. Atoms count as bonded within 1.22 times the sum of their covalent radii plus 0.1 Å, and hollows of different stacking aren't told apart.", "search": "The learned potential PET-MAD began 18 scans and 40 guesses with the bonds half made, and refined the lowest, which it also tried at 24 other places. Another learned potential climbed from 32 copies of the lowest tops. DFT tried 3 of the lowest paths, and a lower one may exist. Moves between sites and conformers are taken to be faster than the step. One calculator jumped between all these structures, which is the likely cause of any warning on its trajectory's energy.", "known_errors": ["Against 15 barriers of small molecules on Ru, Rh, Ir and NiAl, derived from measurements (three are those of functionals that match molecular beams, one of them RPBE), the mean absolute error was 0.41 eV (46% of the mean size) in rev-vdW-DF2, 0.50 (55%) in r²SCAN+rVV10, 0.35 (39%) in optB88-vdW and 0.16 (18%) in RPBE. On average rev-vdW-DF2 put the 7 from the gas 0.56 eV (77%) too low, the 5 splittings on the surface 0.29 eV (31%) too low and the 3 recombinations 0.28 eV (22%) too high. In rev-vdW-DF2, 29 differences between them of over 0.2 eV (0.87 on average) were 58% off, and 86% had the right sign. So rev-vdW-DF2 missed our pass mark (0.2 eV and 25%, with differences under 50% off and 85% right in sign). RPBE met it. Trends between faces are barely tested. No measured case had a halogen, a precursor or a large ligand, or was on Mo or a silicide.", "A random 162 steps were searched again on PET-MAD alone, about three times as hard and from another seed. In rev-vdW-DF2 its top was over 0.1 eV lower (about 14% of a typical barrier) in 24, and that much higher in 11. Only 10 of the lower ones were converged saddles that lead to the products, and those were at most 0.5 eV lower.", "As a test of the program alone, VASP made r²SCAN+rVV10 single points on the same structures for 1099 steps of smaller fragments without spin. Its barriers differed from our DFT code's by a mean 0.004 eV (0.6% of their mean size), and by at most 0.03."], "outcome": "The top is a saddle that was converged on DFT's forces, with a negative curvature along its mode. DFT relaxations from its two sides gave the structures before and after it. Those could stop at 0.05 eV/Å, so either may be a shelf and no true minimum. The saddle's mode hardly changes the reacting C–H distance, so it's mainly another motion, such as a turn, a slide or an approach to the slab.", "top_above_the_reactants_eV": {"rev-vdW-DF2": 1.4, "r²SCAN+rVV10": 1.47, "optB88-vdW": 1.47, "RPBE": 1.92, "range": "0.52 eV, 33% of their mean size (0.07 eV without RPBE)"}, "reaction_energy_eV": {"rev-vdW-DF2": -0.01, "r²SCAN+rVV10": -0.06, "optB88-vdW": 0.03, "RPBE": 0.46, "range": "0.52 eV, 371% of their mean size (0.09 eV without RPBE)", "signs": "differ, but only by RPBE's"}, "rates": {"about": "By transition-state theory, at kT/h over the highest in free energy of the top and the two sides, with no tunnelling, diffusion or count of equivalent paths. Where two fragments meet, a constant is per site, and is to be multiplied by both coverages. The adsorbate's atoms vibrate harmonically on a rigid slab, with imaginary modes and those under 50 cm⁻¹ raised to that, which understates the entropy of what is loosely bound.", "°C": [200, 300, 400], "forward": {"rev-vdW-DF2_zero_point_change_to_the_top_eV": -0.04, "rev-vdW-DF2_prefactor_over_the_top_at_300_°C_per_s": "9.2e+10", "log10_rate_constant_per_s": {"rev-vdW-DF2": [-3.5, -1.0, 0.7], "r²SCAN+rVV10": [-4.2, -1.6, 0.2], "optB88-vdW": [-4.3, -1.7, 0.2], "RPBE": [-9.1, -5.6, -3.2], "range": [5.6, 4.6, 3.9], "range_without_RPBE": [0.8, 0.7, 0.5]}}, "backward": {"rev-vdW-DF2_zero_point_change_to_the_top_eV": 0.06, "rev-vdW-DF2_prefactor_over_the_top_at_300_°C_per_s": "2.7e+12", "log10_rate_constant_per_s": {"rev-vdW-DF2": [-3.2, -0.5, 1.4], "r²SCAN+rVV10": [-4.5, -1.5, 0.5], "optB88-vdW": [-3.5, -0.7, 1.2], "RPBE": [-3.8, -1.0, 1.0], "range": [1.3, 1.0, 0.9], "range_without_RPBE": [1.3, 1.0, 0.9]}}}, "in_rev-vdW-DF2": {"apart": {"CH3CHCH*": "C to 1 Si", "CH3CCH*": "C to 1 Mo and 1 Si (×2)", "H*": "H to 1 Si"}, "along_the_path": {"before": {"eV_against_the_top_on_the_structures_mesh": -0.84, "parting_C3–H4_Å": 1.11, "bonded": "C to 1 Mo and 1 Si; C to 1 Si"}, "top": {"eV_against_the_top_on_the_structures_mesh": 0.0, "parting_C3–H4_Å": 1.15, "bonded": "C to 1 Mo and 1 Si (×2)"}, "after": {"eV_against_the_top_on_the_structures_mesh": -0.46, "parting_C3–H4_Å": 2.28, "bonded": "C to 1 Mo and 1 Si (×2); H to 1 Mo and 1 Si"}}, "at_the_top": {"bonds_to_the_slab_Å": {"C1–Si(s)": [1.83], "C1–Mo(s)": [2.33], "C3–Si(s)": [1.92], "C3–Mo(s)": [2.56]}, "own_bonds_Å": {"C1–H2": 1.1, "C1–C3": 1.48, "C3–H4": 1.15, "C3–C5": 1.54, "C5–H6": 1.1, "C5–H7": 1.1, "C5–H8": 1.1}, "bader_charge_e": -1.53, "bader_charges_e": {"C1": -0.94, "H2": 0.03, "C3": -0.69, "H4": -0.0, "C5": 0.04, "H6": 0.01, "H7": 0.01, "H8": 0.01}, "work_function_eV": {"clean": 4.58, "with_it": 4.26}, "d_band_centre_of_the_bonded_atoms_when_clean_eV": -0.28, "largest_move_of_a_slab_atom_Å": 0.77, "wavenumbers_cm-1": "137i 173 217 241 314 394 488 621 742 869 907 996 1030 1132 1190 1225 1340 1427 1432 2373 2928 2984 2996 3015", "structure_Å": "C1 0.00 0.00 1.06; H2 -0.76 0.16 1.84; C3 0.61 -1.35 1.01; H4 -0.24 -2.04 0.66; C5 1.01 -1.97 2.36; H6 0.16 -1.94 3.06; H7 1.33 -3.02 2.23; H8 1.85 -1.40 2.79; Mo(s) -0.80 -0.68 -1.02; Si(s) 0.59 1.47 0.14; Si(s) 1.92 -1.60 -0.37"}}, "doubts": ["Some of these results are doubtful; see the notes after them."], "notes_on_the_results": {"doubts": ["The top moves distant atoms of the slab by up to 0.45 Å, so its energy may include a change of the face itself."]}, "run_times": ["a search for a fragment's poses with the learned potential PET-MAD (92 atoms): 586 s on 16 vCPUs (AMD EPYC).", "a search for a step's saddles with the learned potential PET-MAD (92 atoms): 915 s on 16 vCPUs (AMD EPYC).", "rev-vdW-DF2 search for a saddle and its ends in our DFT code, with the learned potential PET-MAD choosing the steps (92 atoms): 722 s on 16 vCPUs (AMD EPYC).", "rev-vdW-DF2 relaxation of a slab in our DFT code (84 atoms): 23 s on 16 vCPUs (AMD EPYC).", "rev-vdW-DF2 single point on a slab in our DFT code, with a search for lower electronic states, 3 runs (84 to 92 atoms): 16 to 186 s each on 16 vCPUs (AMD EPYC).", "r²SCAN+rVV10 single point on a slab in our DFT code, with a search for lower electronic states, 2 runs (84 to 92 atoms): 92 to 99 s each on 16 vCPUs (AMD EPYC).", "optB88-vdW single point on a slab in our DFT code, with a search for lower electronic states, 2 runs (84 to 92 atoms): 29 to 67 s each on 16 vCPUs (AMD EPYC, Intel Xeon).", "RPBE single point on a slab in our DFT code, with a search for lower electronic states, 2 runs (84 to 92 atoms): 41 to 89 s each on 16 vCPUs (AMD EPYC, Intel Xeon).", "searches for saddles and their ends with a learned potential, and not DFT (92 atoms): 22 s on one shared H100.", "rev-vdW-DF2 force constants of an adsorbate by finite differences in our DFT code, 2 runs (92 atoms): 261 to 341 s each on 16 vCPUs (AMD EPYC, Intel Xeon)."]}